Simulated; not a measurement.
{"reaction": "GaBr3(NMe3) → GaBr3 + NMe3", "what": "Loss of NMe3 from tribromo(trimethylamine)gallium as a neutral molecule, in the gas", "ligands": {"NMe3": "trimethylamine"}, "about": "Each species is calculated as one uncharged molecule in vacuum, in its lowest form found, whatever its form in a real solid, liquid or vapour. Molecules are chosen to fill series, and some have never been made.", "series": ["Loss of NMe3 from MBr3(NMe3) as a neutral molecule, in the gas", "Loss of L from GaBr3L as a neutral molecule, in the gas", "Loss of NMe3 from Ga(NMe3)Z3 as a neutral molecule, in the gas"], "method": {"program": "The DFT code, in Gaussian basis sets, with all electrons and scalar relativity (X2C).", "structures": "Shapes, conformers and spins were searched with the learned potential OrbMol-v2. The lowest few of each spin were then relaxed in PBE0-D3(BJ), which also gave the harmonic vibrations. That used x2c-TZVPPall on C and H, and the energies' basis on other atoms.", "energies": "Single points on those structures, each with a search for lower electronic states, in x2c-TZVPPall (quadruple zeta from K on) with added diffuse functions, and with no counterpoise correction. Open shells are unrestricted, and so is a singlet where that lowers it. Each species has the spin that is lowest in ωB97M-V, which is the main method. ωB97M(2) is a double hybrid.", "CCSD(T)": "On restricted Hartree–Fock orbitals, in x2c-TZVPPall, plus MP2's change on going to x2c-QZVPPall with added diffuse functions. Hf to Hg instead have cc-pwCVTZ-PP and cc-pwCVQZ-PP, with core potentials. The valence is correlated, with any shells just under it, and the rest is frozen. It isn't extrapolated to a complete basis.", "thermal_terms": "An ideal gas at 1 bar, of rigid rotors with PBE0-D3(BJ)'s unscaled harmonic vibrations. The entropy of modes under about 100 cm⁻¹ is damped by Grimme's formula. Only one conformer counts, so entropies and free energies of floppy molecules are rough. All the methods share these terms, and the spin–orbit shift.", "charges_and_bond_orders": "Intrinsic charges and spin populations come from the DFT code's own form of intrinsic atomic orbitals, and bond orders are Wiberg–Mayer indices in similar orbitals.", "spin_orbit_coupling": "Only degenerate radicals' first-order lowering is counted, from their PBE0 orbitals, or for a free atom from the DFT code's built-in PBE atom."}, "check_against_measurements": "On 25 measured binding enthalpies of neutral ligands (mostly CO on transition metals, and amines and ethers on group 13), ωB97M-V is off by a mean of 13 kJ/mol (12%), and misses the marks that were set beforehand. Its changes between like molecules are 52% off, and 23 of the 27 clear ones have the right sign. The other methods' mean errors are PBE0-D3(BJ) 14% (a miss), r²SCAN-D4 17% (a miss), ωB97M(2) 27% (a miss), CCSD(T) 9.9% on 18. CCSD(T)'s leaves out 2 cases with a free Cu atom or opposed spins, withheld by a rule made after this check showed that such values can be far off.", "check_of_the_search": "Of 139 random reactions that were searched again, with 2.5 times the effort and other random starts, 0 of 263 species and 2 of 32 saddles came out over 4 kJ/mol lower. The largest fall in a barrier was 41 kJ/mol (13%). The reaction enthalpies moved by a mean of 0.1 kJ/mol (0.04%). That leaves out 1 whose repeat hadn't ended.", "products_less_reactants": {"enthalpy_at_298_K_kJ_per_mol": {"ωB97M-V": 152.7, "PBE0-D3(BJ)": 148.0, "r²SCAN-D4": 147.1, "ωB97M(2)": 157.9, "CCSD(T)": 161.9}, "agreement": "The 5 values agree on its sign. They span 15 kJ/mol, or 10% of ωB97M-V's.", "its_parts_kJ_per_mol": {"ωB97M-V electronic energy": 162.8, "spin–orbit shift": 0.0, "PBE0-D3(BJ) zero-point energy": -10.2, "heating to 298 K": 0.1}, "PBE0-D3(BJ)_entropy_at_298_K_J_per_mol_K": 176, "ωB97M-V_Gibbs_energy_at_1_bar_kJ_per_mol": {"298 K": 100, "500 K": 64, "700 K": 28}, "D3(BJ)_dispersion's_part_of_PBE0's_value_kJ_per_mol": 26.4}, "the_broken_bond_in_PBE0-D3(BJ)": {"ligand": "NMe3", "distances_Å": {"Ga–N": 2.073}, "bond_order": 0.45, "relaxed_force_constant_N_per_m": 123, "ligand's_intrinsic_charge_e": 0.32, "ligand's_Bader_charge_e": 0.17, "electronic_energy_to_part_the_unrelaxed_fragments_kJ_per_mol": 200, "their_relaxation_afterwards_kJ_per_mol": {"the rest": -36, "the ligand": -6}}, "ceilings_on_the_rate": {"method": "A rough ceiling, as no path was searched: the equilibrium constant, times the rate at which the two products would rejoin if every collision of hard spheres 5 Å across did so, and at most kT/h. A barrier to rejoining, a change of spin or the need to line up makes the real rate lower, perhaps by powers of ten. It's the forward rate alone, in the high-pressure limit, so a small molecule at a reactor's pressure can be far slower, and a surface far faster. The rates aren't checked against measurements, and an error of 10 kJ/mol changes one 8-fold at 300 °C. The methods share their entropies, whose error can be tenfold too, and isn't in the spread.", "200 °C": {"log10_of_the_rate_per_s": {"ωB97M-V": 2.2, "PBE0-D3(BJ)": 2.7, "r²SCAN-D4": 2.8, "ωB97M(2)": 1.6, "CCSD(T)": 1.2}, "spread_across_methods_in_powers_of_ten": 1.6, "in_ωB97M-V": {"set_by": "the products' parting", "ΔH_kJ_per_mol": 150, "log10_of_the_prefactor_of_exp(−ΔH/RT)_per_s": 18.8}}, "300 °C": {"log10_of_the_rate_per_s": {"ωB97M-V": 5.1, "PBE0-D3(BJ)": 5.5, "r²SCAN-D4": 5.6, "ωB97M(2)": 4.6, "CCSD(T)": 4.3}, "spread_across_methods_in_powers_of_ten": 1.4, "in_ωB97M-V": {"set_by": "the products' parting", "ΔH_kJ_per_mol": 149, "log10_of_the_prefactor_of_exp(−ΔH/RT)_per_s": 18.6}}, "400 °C": {"log10_of_the_rate_per_s": {"ωB97M-V": 7.1, "PBE0-D3(BJ)": 7.5, "r²SCAN-D4": 7.6, "ωB97M(2)": 6.7, "CCSD(T)": 6.4}, "spread_across_methods_in_powers_of_ten": 1.2, "in_ωB97M-V": {"set_by": "the products' parting", "ΔH_kJ_per_mol": 147, "log10_of_the_prefactor_of_exp(−ΔH/RT)_per_s": 18.6}}}, "species": [{"species": "GaBr3(NMe3)", "name": "tribromo(trimethylamine)gallium", "formula": "C3H9Br3GaN", "spin": "singlet", "starts_relaxed": {"by the learned potential": 32, "by DFT, until clearly higher": 1}, "in_PBE0-D3(BJ)": {"bonds_to_the_centre": [{"ligand": "Br", "count": 3, "distances_Å": {"Ga–Br": 2.305}, "bond_order": 0.91, "relaxed_force_constant_N_per_m": 179, "ligand's_intrinsic_charge_e": -0.3}, {"ligand": "NMe3", "count": 1, "distances_Å": {"Ga–N": 2.073}, "bond_order": 0.45, "relaxed_force_constant_N_per_m": 123, "ligand's_intrinsic_charge_e": 0.32}], "angles_degrees": {"Br–Ga–Br": [115], "Br–Ga–N": [103]}, "centre's_charge_e": {"intrinsic": 0.57, "Bader": 1.48}, "dipole_moment_D": 6.44, "highest_filled_level_eV": -7.84, "orbital_gap_eV": 6.81, "zero_point_energy_kJ_per_mol": 333.3, "entropy_at_298_K_J_per_mol_K": 467, "strongest_harmonic_infrared_bands_[cm⁻¹,km/mol]": [[315, 108], [850, 48], [1036, 42], [1518, 44], [3048, 85]], "atoms_Å": "Ga 0.000 0.000 0.000; Br 0.175 1.272 -1.915; Br -1.510 -1.737 -0.119; Br -0.055 1.204 1.965; C 2.901 0.031 0.173; N 1.828 -0.973 0.092; C 1.999 -1.791 -1.119; C 1.855 -1.832 1.286; H 3.872 -0.470 0.222; H 2.862 0.670 -0.708; H 2.757 0.640 1.064; H 1.962 -1.147 -1.996; H 2.961 -2.309 -1.081; H 1.192 -2.520 -1.176; H 2.816 -2.351 1.345; H 1.049 -2.561 1.222; H 1.714 -1.218 2.174"}}, {"species": "GaBr3", "name": "gallium tribromide", "formula": "Br3Ga", "spin": "singlet", "starts_relaxed": {"by the learned potential": 16, "by DFT, until clearly higher": 3}, "in_PBE0-D3(BJ)": {"bonds_to_the_centre": [{"ligand": "Br", "count": 3, "distances_Å": {"Ga–Br": 2.251}, "bond_order": 1.05, "relaxed_force_constant_N_per_m": 221, "ligand's_intrinsic_charge_e": -0.2}], "angles_degrees": {"Br–Ga–Br": [120]}, "centre's_charge_e": {"intrinsic": 0.61, "Bader": 1.4}, "dipole_moment_D": 0.0, "highest_filled_level_eV": -8.67, "orbital_gap_eV": 6.29, "zero_point_energy_kJ_per_mol": 7.2, "entropy_at_298_K_J_per_mol_K": 355, "strongest_harmonic_infrared_bands_[cm⁻¹,km/mol]": [[111, 4], [349, 129]], "atoms_Å": "Ga 0.000 0.000 0.000; Br 0.598 -1.378 -1.676; Br -0.030 2.226 -0.329; Br -0.569 -0.849 2.005"}}, {"species": "NMe3", "name": "trimethylamine", "formula": "C3H9N", "smiles": "CN(C)C", "spin": "singlet"}], "run_times": ["search over shapes, conformers and spins, with the learned potential OrbMol-v2, 3 runs (4 to 17 atoms): 18 to 71 s each on 4 vCPUs (AMD EPYC, Intel Xeon).", "PBE0-D3(BJ) relaxations and vibrations, in the DFT code (17 atoms): 465 s on 8 vCPUs (AMD EPYC).", "single points in four functionals, with PBE0's charges and bond orders, in the DFT code (17 atoms): 187 s on 8 vCPUs (AMD EPYC).", "PBE0-D3(BJ) relaxations and vibrations, in the DFT code, 2 runs (4 to 13 atoms): 19 to 244 s each on 4 vCPUs (AMD EPYC).", "single points in four functionals, with PBE0's charges and bond orders, in the DFT code, 2 runs (4 to 13 atoms): 40 to 42 s each on 4 vCPUs (AMD EPYC).", "CCSD(T) in a triple-zeta basis, and MP2 in a quadruple-zeta one, in the DFT code (17 atoms): 25 s on one H100.", "CCSD(T) in a triple-zeta basis, and MP2 in a quadruple-zeta one, in the DFT code (4 atoms): 26 s on 16 vCPUs (AMD EPYC).", "CCSD(T) in a triple-zeta basis, and MP2 in a quadruple-zeta one, in the DFT code (13 atoms): 22 s on 8 vCPUs (AMD EPYC).", "PBE0-D3(BJ) single points of the two unrelaxed fragments, in the DFT code (4 atoms): 12 s on 8 vCPUs (AMD EPYC)."]}